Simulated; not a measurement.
{"formula": "CuWO3F2", "space_group": "P2_1/m", "property": "infrared spectrum", "method": {"name": "PBEsol+U (U = 7 eV on Cu and 6.2 eV on W), from the harmonic vibrations at Γ and the Born charges", "program": "dft", "known_error": "In our tests of r²SCAN on 200 measured infrared and Raman lines of 41 crystals, half of the frequencies were within 1.6% and nine in ten within 7%, soft ones worst, but no intensity was compared with a measurement; none of those tests was in PBEsol+U."}, "notes": ["By symmetry, the optical modes are 10Ag + 8Bg, seen in Raman spectra alone; and 10Au + 11Bu, seen in infrared spectra alone.", "The lines are at their harmonic, transverse frequencies. Stability away from Γ wasn't calculated. Only some are described one by one, mostly the strongest. Intensities are areas, averaged over directions and for a mole of the formula as it's written. A relative one has the largest as 100, and is null where symmetry forbids the line. Brackets give the direction of the field that is absorbed. Only the main shares of the kinetic energy are given. A line with no motion named may still stretch bonds.", "The values leave out spin–orbit coupling.", "The remaining notes are on the crystal's structure and ground state.", "r²SCAN can choose the wrong magnetic order, or give one to a crystal that really has none."], "caution": "The crystal's structure or ground state is in some doubt; see the notes after the results.", "values": {"infrared_active_lines": 21, "strongest_line_cm-1": 635, "its_intensity_km_per_mol": 2340, "total_intensity_km_per_mol": 6565, "highest_polar_longitudinal_frequency_cm-1": 1050, "lines": [{"frequency_cm-1": 50, "symmetry": "Bg", "relative_intensity": null, "raman_active": true, "kinetic_energy": "O 43%, W 31%, F 27%"}, {"frequency_cm-1": 156, "symmetry": "Bu (⊥ b)", "relative_intensity": 15, "raman_active": false, "kinetic_energy": "Cu 51%, F 27%, W 17%"}, {"frequency_cm-1": 209, "symmetry": "Au (∥ b)", "relative_intensity": 11, "raman_active": false, "kinetic_energy": "F 57%, O 23%"}, {"frequency_cm-1": 277, "symmetry": "Bu (⊥ b)", "relative_intensity": 29, "raman_active": false, "kinetic_energy": "O 63%, Cu 24%"}, {"frequency_cm-1": 305, "symmetry": "Bu (⊥ b)", "relative_intensity": 11, "raman_active": false, "kinetic_energy": "F 48%, Cu 42%"}, {"frequency_cm-1": 372, "symmetry": "Bu (⊥ b)", "relative_intensity": 11, "raman_active": false, "kinetic_energy": "O 64%, W 20%"}, {"frequency_cm-1": 453, "symmetry": "Bu (⊥ b)", "relative_intensity": 14, "raman_active": false, "kinetic_energy": "F 73%, O 18%"}, {"frequency_cm-1": 635, "symmetry": "Bu (⊥ b)", "relative_intensity": 100, "raman_active": false, "kinetic_energy": "O 93%", "motion": "stretches W–O"}, {"frequency_cm-1": 903, "symmetry": "Au (∥ b)", "relative_intensity": 49, "raman_active": false, "kinetic_energy": "O 93%", "motion": "stretches W–O and Cu–O"}, {"frequency_cm-1": 1005, "symmetry": "Bu (⊥ b)", "relative_intensity": 22, "raman_active": false, "kinetic_energy": "O 94%", "motion": "stretches W–O and Cu–O"}], "all_absorbing_lines_cm-1": [72, 99, 121, 156, 172, 209, 219, 260, 277, 282, 305, 319, 320, 348, 372, 385, 426, 453, 635, 903, 1005], "their_relative_intensities": [0, 1, 0, 15, 1, 11, 3, 2, 29, 1, 11, 1, 0, 3, 11, 1, 5, 14, 100, 49, 22]}, "structure": {"cell": {"a": 3.69, "b": 9.606, "c": 5.219, "beta": 106.03}, "sites": [["Cu", "2a", 0, 0, 0], ["W", "2e", 0.2136, 0.25, 0.5305], ["O", "2e", 0.7441, 0.25, 0.6144], ["O", "4f", 0.1244, 0.1094, 0.3081], ["F", "4f", 0.3414, 0.1105, 0.8558]], "relaxed_in": "r²SCAN", "starting_structure": "a calculated one from the Materials Project"}, "ground_state": {"method": "r²SCAN", "program": "dft", "energy_above_hull_meV_per_atom": 0, "magnetic_order": "antiferromagnetic"}, "notes_on_the_results": {"notes": ["Perturbation theory here doesn't take r²SCAN with spin, so the crystal was relaxed again in PBEsol+U, with a U of 7 eV on Cu and 6.2 eV on W. These results are for that crystal, and the structure that is given is the one from which it began. The new cell is 0.9% larger, and its gap on the k-mesh is 2.29 eV.", "The Born charges, as means over directions and each element's atoms, are 2.50 for Cu, 6.77 for W, −2.13 for O and −1.44 for F.", "The remaining notes are on the crystal's structure and ground state.", "Without a U, the gap in r²SCAN of a compound with moments on an open d shell can be several times too narrow."]}, "run_times": {"this_property": ["PBEsol+U single point, 2 runs (28 atoms, 24 k-points, spin-polarised): 45 to 51 s each on 4 vCPUs (Intel Xeon).", "PBEsol+U single point (28 atoms, 108 k-points, spin-polarised): 46 s on 16 vCPUs (Intel Xeon).", "PBEsol+U search for the lowest filling of the orbitals (28 atoms, 8 k-points, spin-polarised, light settings): 36 s on 4 vCPUs (Intel Xeon).", "PBEsol+U relaxation (28 atoms, 24 k-points, spin-polarised, 6 steps): 59 s on 16 vCPUs (Intel Xeon).", "PBEsol+U single point with band energies, 2 runs (28 atoms, 108 k-points, spin-polarised): 61 s (bands at 88 k-points) and 62 s (bands at 40 k-points) on 16 vCPUs (Intel Xeon).", "PBEsol+U DFPT Γ-point phonons, permittivity and Born charges with their ground state (28 atoms, 40 k-points, 160-point k-mesh for the field's response in a reduced basis, spin-polarised): 36 min on 16 vCPUs (AMD EPYC).", "Together these used 11 vCPU-hours."]}}